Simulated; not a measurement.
{"formula": "Mg2Rh5B2As", "space_group": "P4/mbm", "property": "plasma frequency and Fermi velocity", "method": {"name": "r²SCAN", "program": "The DFT code and BoltzTraP2 26.3.1", "known_error": "In our tests on 28 metals, its plasma frequencies missed the measured ones by 13% in the median and were mostly too high, most of all in the magnets Fe and FeSn, at 1.7 and 2.6 times the measured."}, "notes": ["BoltzTraP2 interpolated the bands from 1408 irreducible k-points. The sums over the Fermi surface are at 300 K, without spin–orbit coupling. The plasma frequency is Drude's, unscreened. All electrons are taken to have one mean free path λ, which isn't calculated. Correlations that make electrons heavier are left out."], "structure": {"cell": {"a": 9.319, "c": 2.949}, "sites": [["Mg", "4g", 0.1738, 0.6738, 0], ["Rh", "2c", 0, 0.5, 0.5], ["Rh", "8j", 0.0736, 0.2143, 0.5], ["B", "4g", 0.3749, 0.8749, 0], ["As", "2a", 0, 0, 0]], "relaxed_in": "r²SCAN", "starting_structure": "a calculated one from the Open Quantum Materials Database"}, "values": {"plasma_frequency_eV": 2.75, "rms_fermi_velocity_1e5_m_per_s": 3.08, "resistivity_times_mean_free_path_1e-16_ohm_m2": 22.3, "lowest_plasma_frequency_eV": 2.49, "highest_plasma_frequency_eV": 3.2, "resistivity_times_mean_free_path_along_best_axis_1e-16_ohm_m2": 17.5, "resistivity_times_mean_free_path_along_worst_axis_1e-16_ohm_m2": 25.8}, "ground_state": {"method": "r²SCAN", "program": "dft", "energy_above_hull_meV_per_atom": 0, "magnetic_order": "none"}, "notes_on_the_results": {"notes": ["The plasma frequency is 2.49 eV in the ab plane and 3.20 along c, with a root mean square of 2.75. On their own k-mesh, these sums have 0.39 states per eV and atom at the Fermi level.", "The resistivity times λ is 25.8 × 10⁻¹⁶ Ω m² in the ab plane and 17.5 along c, with a harmonic mean of 22.3."]}, "run_times": {"this_property": ["r²SCAN single point with band energies, 10 runs (20 atoms, 162 k-points): from 7 s (bands at 45 k-points) to 97 s (bands at 561 k-points) on 16 vCPUs, summing to 8.0 min.", "BoltzTraP2, band interpolation and Boltzmann transport, 5 runs (20 atoms, 9 bands): from 2 s (45 irreducible k-points) to 17 s (1,408 irreducible k-points) on 4 vCPUs (Intel Xeon), summing to 28 s.", "Together these used 2.2 vCPU-hours."]}}